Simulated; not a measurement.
{"series": "Responses to fields and strains: ZrO2 with 2 X on cation sites, in a cell of 32 formula units, as a (111) film at -3% strain", "what_changes": "the element X", "about": "These values are gathered from the members' own records, and the series may have further members that aren't given here. A pair of members is compared in the methods that have both. The methods disagree on it if two put it in opposite orders, each by more than any stated margin, and it's otherwise too close to tell if one is within that margin. Signs are counted likewise. A percentage is null where the mean size is within the margin. Agreement between methods doesn't show that they're right.", "quantities": [{"quantity": "the polar phase's static permittivity normal to the film", "methods_and_checks": ["DFT, for one domain at 0 K, from structures that the learned potential PET-MAD proposed. Each functional has its own relaxations. Against measurements, the static permittivity of stress-free cells in r²SCAN+rVV10 had errors of −31 to +145% (8 values) in HfO2 and its alloys and −11 to +27% (6 values) in ZrO2 and its alloys."], "members": [{"member": "Si", "note": "No value in r²SCAN+rVV10. It relaxed to a structure nearer to the tetragonal phase."}, {"member": "Ge", "note": "No value in r²SCAN+rVV10. It relaxed to a structure nearer to the tetragonal phase."}, {"member": "Ce", "r²SCAN+rVV10": 27.3, "r²SCAN": 28.4, "PBEsol": 28.9, "LDA": 26.9}, {"member": "Ti", "r²SCAN+rVV10": 27.2, "r²SCAN": 28.3, "PBEsol": 28.6, "LDA": 26.5}], "agreement": {"margin": 0.3, "all methods": {"on_each_member's_sign": {"agree": 2, "disagree": 0}, "on_each_pair's_order": {"agree": 0, "disagree": 0, "too_close_to_tell": 1}}, "r²SCAN against r²SCAN+rVV10": {"on_each_member's_sign": {"agree": 2, "disagree": 0}, "on_each_pair's_order": {"agree": 0, "disagree": 0, "too_close_to_tell": 1}, "mean_difference": 1.1, "mean_absolute_difference_as_percent_of_the_mean_size": 4.0, "mean_absolute_difference_in_changes_between_members_as_percent_of_their_mean_size": null}, "PBEsol against r²SCAN+rVV10": {"on_each_member's_sign": {"agree": 2, "disagree": 0}, "on_each_pair's_order": {"agree": 0, "disagree": 0, "too_close_to_tell": 1}, "mean_difference": 1.5, "mean_absolute_difference_as_percent_of_the_mean_size": 5.5, "mean_absolute_difference_in_changes_between_members_as_percent_of_their_mean_size": null}, "LDA against r²SCAN+rVV10": {"on_each_member's_sign": {"agree": 2, "disagree": 0}, "on_each_pair's_order": {"agree": 0, "disagree": 0, "too_close_to_tell": 1}, "mean_difference": -0.55, "mean_absolute_difference_as_percent_of_the_mean_size": 2.0, "mean_absolute_difference_in_changes_between_members_as_percent_of_their_mean_size": null}}}, {"quantity": "the polar phase's e33, in C/m²", "methods_and_checks": ["DFT, for one domain at 0 K, from structures that the learned potential PET-MAD proposed. Each functional has its own relaxations. Signs are for an axis along the polarisation, as counted from the fluorite structure. This quantity wasn't checked against measurements in HfO2 or ZrO2."], "members": [{"member": "Si", "note": "No value in r²SCAN+rVV10. It relaxed to a structure nearer to the tetragonal phase."}, {"member": "Ge", "note": "No value in r²SCAN+rVV10. It relaxed to a structure nearer to the tetragonal phase."}, {"member": "Ce", "r²SCAN+rVV10": -2.95, "r²SCAN": -2.6, "PBEsol": -2.84, "LDA": -3.39}, {"member": "Ti", "r²SCAN+rVV10": -2.77, "r²SCAN": -2.45, "PBEsol": -2.59, "LDA": -3.0}], "agreement": {"margin": 0.015, "all methods": {"on_each_member's_sign": {"agree": 2, "disagree": 0}, "on_each_pair's_order": {"agree": 1, "disagree": 0}}, "r²SCAN against r²SCAN+rVV10": {"on_each_member's_sign": {"agree": 2, "disagree": 0}, "on_each_pair's_order": {"agree": 1, "disagree": 0}, "mean_difference": 0.335, "mean_absolute_difference_as_percent_of_the_mean_size": 11.7, "mean_absolute_difference_in_changes_between_members_as_percent_of_their_mean_size": 16.7}, "PBEsol against r²SCAN+rVV10": {"on_each_member's_sign": {"agree": 2, "disagree": 0}, "on_each_pair's_order": {"agree": 1, "disagree": 0}, "mean_difference": 0.145, "mean_absolute_difference_as_percent_of_the_mean_size": 5.1, "mean_absolute_difference_in_changes_between_members_as_percent_of_their_mean_size": 38.9}, "LDA against r²SCAN+rVV10": {"on_each_member's_sign": {"agree": 2, "disagree": 0}, "on_each_pair's_order": {"agree": 1, "disagree": 0}, "mean_difference": -0.335, "mean_absolute_difference_as_percent_of_the_mean_size": 11.7, "mean_absolute_difference_in_changes_between_members_as_percent_of_their_mean_size": 116.7}}}, {"quantity": "the polar phase's d33 with its plane clamped, in pm/V", "methods_and_checks": ["DFT, for one domain at 0 K, from structures that the learned potential PET-MAD proposed. Each functional has its own relaxations. Signs are for an axis along the polarisation, as counted from the fluorite structure. This quantity wasn't checked against measurements in HfO2 or ZrO2."], "members": [{"member": "Si", "note": "No value in r²SCAN+rVV10. It relaxed to a structure nearer to the tetragonal phase."}, {"member": "Ge", "note": "No value in r²SCAN+rVV10. It relaxed to a structure nearer to the tetragonal phase."}, {"member": "Ce", "r²SCAN+rVV10": -6.5, "r²SCAN": -7.49, "PBEsol": -6.69, "LDA": -6.24}, {"member": "Ti", "r²SCAN+rVV10": -3.96, "r²SCAN": -4.44, "PBEsol": -3.84, "LDA": -3.5}], "agreement": {"margin": 0.05, "all methods": {"on_each_member's_sign": {"agree": 2, "disagree": 0}, "on_each_pair's_order": {"agree": 1, "disagree": 0}}, "r²SCAN against r²SCAN+rVV10": {"on_each_member's_sign": {"agree": 2, "disagree": 0}, "on_each_pair's_order": {"agree": 1, "disagree": 0}, "mean_difference": -0.735, "mean_absolute_difference_as_percent_of_the_mean_size": 14.1, "mean_absolute_difference_in_changes_between_members_as_percent_of_their_mean_size": 20.1}, "PBEsol against r²SCAN+rVV10": {"on_each_member's_sign": {"agree": 2, "disagree": 0}, "on_each_pair's_order": {"agree": 1, "disagree": 0}, "mean_difference": -0.035, "mean_absolute_difference_as_percent_of_the_mean_size": 3.0, "mean_absolute_difference_in_changes_between_members_as_percent_of_their_mean_size": 12.2}, "LDA against r²SCAN+rVV10": {"on_each_member's_sign": {"agree": 2, "disagree": 0}, "on_each_pair's_order": {"agree": 1, "disagree": 0}, "mean_difference": 0.36, "mean_absolute_difference_as_percent_of_the_mean_size": 6.9, "mean_absolute_difference_in_changes_between_members_as_percent_of_their_mean_size": 7.9}}}, {"quantity": "the tetragonal phase's static permittivity normal to the film, with its fourfold axis at about 55° to the film's normal", "methods_and_checks": ["DFT, for one domain at 0 K, from structures that the learned potential PET-MAD proposed. Each functional has its own relaxations. Against measurements, the static permittivity of stress-free cells in r²SCAN+rVV10 had errors of −31 to +145% (8 values) in HfO2 and its alloys and −11 to +27% (6 values) in ZrO2 and its alloys."], "members": [{"member": "Si", "note": "In every method the tetragonal cell has distorted with the cell's own period, and only 60 to 73% of the Hf and Zr that could have eight bonds keep them. That can halve its permittivity.", "r²SCAN+rVV10": 34.3, "r²SCAN": 31.2, "PBEsol": 33.7, "LDA": 38.5}, {"member": "Ge", "note": "In r²SCAN+rVV10, r²SCAN and PBEsol the tetragonal cell has distorted with the cell's own period, and only 60% of the Hf and Zr that could have eight bonds keep them. That can halve its permittivity. The other methods are in a less distorted form.", "r²SCAN+rVV10": 30.5, "r²SCAN": 27.5, "PBEsol": 30.4, "LDA": 35.1}, {"member": "Ce", "note": "In every method the tetragonal cell has distorted with the cell's own period, and only 13 to 53% of the Hf and Zr that could have eight bonds keep them. That can halve its permittivity.", "r²SCAN+rVV10": 24.0, "r²SCAN": 19.2, "PBEsol": 25.3, "LDA": 30.2}, {"member": "Ti", "note": "In r²SCAN+rVV10, r²SCAN and PBEsol the tetragonal cell has distorted with the cell's own period, and only 20 to 33% of the Hf and Zr that could have eight bonds keep them. That can halve its permittivity. The other methods are in a less distorted form.", "r²SCAN+rVV10": 34.6, "r²SCAN": 38.7, "PBEsol": 70.7, "LDA": 37.4}], "agreement": {"margin": 0.3, "all methods": {"on_each_member's_sign": {"agree": 4, "disagree": 0}, "on_each_pair's_order": {"agree": 5, "disagree": 1}}, "r²SCAN against r²SCAN+rVV10": {"on_each_member's_sign": {"agree": 4, "disagree": 0}, "on_each_pair's_order": {"agree": 5, "disagree": 0, "too_close_to_tell": 1}, "mean_difference": -1.7, "mean_absolute_difference_as_percent_of_the_mean_size": 12.2, "mean_absolute_difference_in_changes_between_members_as_percent_of_their_mean_size": 75.3}, "PBEsol against r²SCAN+rVV10": {"on_each_member's_sign": {"agree": 4, "disagree": 0}, "on_each_pair's_order": {"agree": 5, "disagree": 0, "too_close_to_tell": 1}, "mean_difference": 9.18, "mean_absolute_difference_as_percent_of_the_mean_size": 30.9, "mean_absolute_difference_in_changes_between_members_as_percent_of_their_mean_size": 313.2}, "LDA against r²SCAN+rVV10": {"on_each_member's_sign": {"agree": 4, "disagree": 0}, "on_each_pair's_order": {"agree": 5, "disagree": 0, "too_close_to_tell": 1}, "mean_difference": 4.45, "mean_absolute_difference_as_percent_of_the_mean_size": 14.4, "mean_absolute_difference_in_changes_between_members_as_percent_of_their_mean_size": 29.8}}}]}